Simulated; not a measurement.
{"formula": "Ba5Bi2OTe", "space_group": "P4/mmm", "property": "spin–orbit splittings at the band edges", "method": {"name": "r²SCAN with spin–orbit coupling", "program": "dft", "known_error": "In our tests on 11 semiconductors with no atom heavier than tellurium, r²SCAN's split-off energies were typically 5% under the measured ones (in Carrier and Wei, arXiv:cond-mat/0403409), while its gaps are usually too narrow, and its spin splittings have had only one test against measurement (Sakano et al., arXiv:1205.3005)."}, "notes": ["The bands, and so the gap, were made self-consistent with spin–orbit coupling, with no atom moved.", "The crystal has an inversion, which with time reversal keeps every level twofold, so no band's spins are split.", "The remaining notes are on the crystal's structure and ground state.", "The ground state's two gaps alone don't show whether spin–orbit coupling has inverted the bands.", "Without spin–orbit coupling, the gap in r²SCAN+rVV10 of a compound of Pb, Bi or Po can be far wider than the real one, as it is in PbTe and Bi₂Te₃.", "With spin–orbit coupling a gap in r²SCAN+rVV10 is usually too narrow, unless the bands are inverted, so it needn't be nearer the real one than the gap without."], "caution": "Some of these results are doubtful; see the notes after them.", "values": {"r²SCAN_gap_without_the_coupling_eV": 0.76, "r²SCAN_gap_with_the_coupling_eV": 0.24, "valence_top_at": "Γ", "conduction_bottom_at": "Γ", "valence_spin_splitting_meV": 0, "valence_spin_splitting_coefficient_α_eV_Å": 0, "conduction_spin_splitting_meV": 0, "conduction_spin_splitting_coefficient_α_eV_Å": 0}, "structure": {"cell": {"a": 5.224, "c": 12.808}, "sites": [["Ba", "1a", 0, 0, 0], ["Ba", "2e", 0, 0.5, 0.5], ["Ba", "2h", 0.5, 0.5, 0.2615], ["Bi", "2g", 0, 0, 0.2948], ["O", "1d", 0.5, 0.5, 0.5], ["Te", "1c", 0.5, 0.5, 0]], "relaxed_in": "r²SCAN+rVV10", "starting_structure": "a calculated one from the Alexandria database"}, "ground_state": {"method": "r²SCAN+rVV10", "program": "dft", "energy_above_hull_meV_per_atom": 32, "magnetic_order": "none"}, "notes_on_the_results": {"notes": ["In so narrow a gap the coupling may have inverted the bands, which this calculation doesn't check.", "Without the coupling, neither edge is a threefold level that lies clear of the other bands, so no split-off energy is given."]}, "run_times": {"this_property": ["r²SCAN single point, 2 runs (9 atoms): 10 s (32 k-points) and 13 s (100 k-points) on 4 vCPUs (AMD EPYC).", "r²SCAN single point with band energies, 4 runs (9 atoms, 72 k-points): from 13 s (bands at 6 k-points) to 31 s (bands at 55 k-points) on 4 vCPUs (AMD EPYC), summing to 73 s.", "r²SCAN+SOC single point with band energies (9 atoms, 75 k-points, with a search for the band edges over many further k-points): 18 s on 16 vCPUs (AMD EPYC).", "Together these used 11 vCPU-minutes."]}}